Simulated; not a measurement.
{"formula": "AgNiAuO4", "space_group": "Imma", "property": "magnetic moments under pressure", "method": {"name": "r²SCAN+U (U = 2.4 eV on Ni), from cells of slightly less and more volume with the shape and atoms relaxed, at 0 K", "program": "dft", "known_error": "In our tests of r²SCAN on three strongly magnetic metals, the net moment's fall with pressure was within 12% of the measured one in two of them, but three times too small in YFe₂, and in 29 crystals whose d ln m/d ln V was 1 or more, another meta-GGA found no magnetic order in half, and typically differed by a factor of two in the rest."}, "notes": ["The values leave out spin–orbit coupling.", "The remaining notes are on the crystal's structure and ground state.", "r²SCAN+U can choose the wrong magnetic order, or give one to a crystal that really has none."], "caution": "The crystal's structure or ground state is in some doubt; see the notes after the results.", "structure": {"cell": {"a": 6.031, "b": 6.475, "c": 8.878}, "sites": [["Ag", "4e", 0, 0.25, 0.6519], ["Ni", "4c", 0.25, 0.25, 0.25], ["Au", "4a", 0, 0, 0], ["O", "8h", 0, 0.044, 0.2255], ["O", "8i", 0.214, 0.25, 0.008]], "relaxed_in": "r²SCAN+U (U = 2.4 eV on Ni)", "starting_structure": "a calculated one from the Alexandria database"}, "values": {"log_moment_slope_with_log_volume": 0.31, "hydrostatic_bulk_modulus_GPa": 133}, "ground_state": {"method": "r²SCAN+U", "program": "dft", "energy_above_hull_meV_per_atom": 120, "magnetic_order": "ferromagnetic", "kind_of_order_is_decided_in_this_method": false}, "notes_on_the_results": {"notes": ["With 2% less and more volume (steps of 0.02 in ln V), and the shape and atoms relaxed, in the same magnetic order, the pressure changes by +2.78 and −2.54 GPa, which is a bulk modulus of 133 GPa. Each 1% of volume changes a by 0.49%, b by 0.09% and c by 0.42%.", "The integral of the spin density's size, which is 0.29 μB per atom, changes by −0.69% when squeezed and by +0.56% when stretched, so d ln m/d ln V is 0.31. The net moment changes by −0.014 and +0.018 μB per formula unit.", "The remaining notes are on the crystal's structure and ground state.", "The magnetic order is undecided, since the lowest states are too close to rank with confidence.", "The crystal comes out as a metal with its U, which suits insulators: a U favours moments, and an order of charges or orbitals that would open a gap can be missed."]}, "run_times": {"this_property": ["r²SCAN+U relaxation in a fixed cell, 6 runs (14 atoms, 8×8×8 k-mesh, spin-polarised): from 37 s (3 steps) to 67 s (4 steps) on 16 vCPUs (AMD EPYC), summing to 4.9 min."]}}